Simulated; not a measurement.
{"formula": "La6ZnGe2S14", "space_group": "P3", "property": "orbital make-up of the electronic states", "method": {"name": "r²SCAN, with Löwdin's projections of the states", "program": "our DFT code", "known_error": "In our tests on 61 crystals, our DFT code and VASP agreed within 0.05 eV on a centre and 1 point on a share nine times in ten, but another choice of orbitals often changes a share by 10 to 60% of itself, and typically moves a centre by 0.1 eV, or by 0.3 for an early metal's d and 0.7 for a metal's p."}, "notes": ["Our DFT code projects the states on free atoms' orbitals, made orthogonal by Löwdin's method, and our own script averages over energy, so counts and shares are approximate.", "A shell's centre is the mean energy of the middle 80% of its filled states, over all its element's atoms, and its marks are the means around their 10% and 90% points. Its count includes its share of the bonds, so a formally empty shell has one too.", "In our tests against measurement (in arXiv:1505.05245 and arXiv:2007.11150), r²SCAN put the d states of Zn and Cd 1.6 to 3.2 eV too high.", "Energies are from the valence-band top, and states are counted down to −12 eV, or −17 for La 5d, Zn 3d, Ge 4s, Ge 4p and S 3p. A shell may have gaps between its marks, so its centre is a mean and needn't be a level. Weight in a distant band can pull a mark far out, and the centre too.", "The shares of the highest filled and the lowest empty state are means over any states that are degenerate with them. Those within 0.3 eV can differ, since a flatter band nearby can outweigh that state.", "The rest of the states lies in shells that aren't named, such as most elements' outer s, or in no orbital, as between the atoms. Most metals' empty p shells aren't projected on, so their neighbours' counts and shares take in part of that weight.", "The d shell of La is wide enough to take in part of the neighbours' states, so its weight in the filled states can be too high.", "The f shell of La is empty in the free atom, so its count is mixed in from other states, and its weight in the filled states depends much on the projection.", "r²SCAN puts the empty f levels of La too low, so their share of the lowest empty states can be too high.", "The remaining notes are on the crystal's structure and ground state.", "The gap in r²SCAN is typically 20 to 30% too narrow, by our tests."], "values": {"filled_shells": {"La 5d": {"electrons_per_atom": 1.7, "centre_eV": null, "lower_mark_eV": null, "upper_mark_eV": -1.0}, "La 4f": {"electrons_per_atom": 0.2, "centre_eV": -1.35, "lower_mark_eV": -4.2, "upper_mark_eV": -0.4}, "Zn 3d": {"electrons_per_atom": 10.0, "centre_eV": -6.04, "lower_mark_eV": -6.1, "upper_mark_eV": -5.9}, "Ge 4s": {"electrons_per_atom": 1.2, "centre_eV": -9.94, "lower_mark_eV": -13.8, "upper_mark_eV": -6.5}, "Ge 4p": {"electrons_per_atom": 2.2, "centre_eV": null, "lower_mark_eV": null, "upper_mark_eV": -2.8}, "S 3p": {"electrons_per_atom": 4.7, "centre_eV": -1.96, "lower_mark_eV": -4.4, "upper_mark_eV": -0.5}}, "shares_within_0.3_eV_of_the_valence_band_top_percent": {"S 3p": 90, "La 5d": 3, "La 4f": 3, "Zn 3d": 1, "the rest": 2}, "shares_within_0.3_eV_of_the_conduction_band_bottom_percent": {"La 5d": 43, "S 3p": 17, "La 4f": 17, "Ge 4s": 12, "Ge 4p": 1, "the rest": 10}, "shares_of_the_highest_filled_state_percent": {"S 3p": 94, "La 4f": 2, "La 5d": 1, "the rest": 3}, "shares_of_the_lowest_empty_state_percent": {"La 5d": 73, "La 4f": 11, "S 3p": 3, "Ge 4p": 3, "the rest": 11}}, "structure": {"cell": {"a": 10.365, "c": 5.853}, "sites": [["La", "3d", 0.125, 0.3547, 0], ["La", "3d", 0.357, 0.2301, 0.4952], ["Zn", "1a", 0, 0, 0.7433], ["Ge", "1b", "1/3", "2/3", 0.4188], ["Ge", "1c", "2/3", "1/3", 0.91], ["S", "1b", "1/3", "2/3", 0.7905], ["S", "1c", "2/3", "1/3", 0.2827], ["S", "3d", 0.0868, 0.2418, 0.5277], ["S", "3d", 0.1082, 0.5868, 0.2696], ["S", "3d", 0.2442, 0.159, 1.0015], ["S", "3d", 0.522, 0.1077, 0.7632]], "relaxed_in": "r²SCAN", "starting_structure": "a guess, made by putting other elements into another crystal's structure, and relaxing or resizing it with learned potentials"}, "ground_state": {"method": "r²SCAN", "program": "our DFT code", "energy_above_hull_meV_per_atom": 0, "magnetic_order": "none"}, "notes_on_the_results": {"notes": ["Part of La 5d lies far down, among the s bands, which pull its lower mark down to −11.6 eV, and can pull its centre too, which comes out at −3.35 eV, so neither is given as a value.", "Part of Ge 4p lies far down, among the s bands, which pull its lower mark down to −12.3 eV, and can pull its centre too, which comes out at −6.38 eV, so neither is given as a value."]}, "run_times": {"this_property": ["Our DFT code, r²SCAN single point with density of states (23 atoms, 45 k-points, 490-point k-mesh for the density of states): 1.7 min on 16 vCPUs (AMD EPYC)."]}}